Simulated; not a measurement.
{"formula": "C11H11NO6", "space_group": "P-1", "property": "electric field gradients and quadrupole couplings", "method": {"name": "r²SCAN+rVV10", "program": "dft", "known_error": "In our tests on 74 crystals, 83 quadrupole couplings of various elements lay typically 10% from the measured ones, and within 25% four times in five, though small ones can be far off."}, "notes": ["The gradients are for atoms at rest. Vzz is the tensor's principal value of largest size. A coupling is the size of eQVzz/h, for the isotope's tabulated quadrupole moment Q (Stone, IAEA, INDC(NDS)-0833, 2021). A site's number counts its element's sites in the structure's order.", "Our tests had no ²H, and no ¹⁴N in a molecule. Where water or a CH₃, NH₃ or NH₄ group turns, a measured coupling is an average, and can be far smaller.", "The remaining notes are on the crystal's structure and ground state.", "In a crystal of molecules, the gap in r²SCAN+rVV10 was typically 35 to 45% narrower than by G₀W₀ in our tests."], "caution": "Some of these results are doubtful; see the notes after them.", "values": {"sites": {"C1": {"Vzz_1e21_V_per_m2": -3.51, "asymmetry": 0.4}, "C2": {"Vzz_1e21_V_per_m2": 4.23, "asymmetry": 0.65}, "C3": {"Vzz_1e21_V_per_m2": 1.06, "asymmetry": 0.05}, "C4": {"Vzz_1e21_V_per_m2": 3.35, "asymmetry": 0.95}, "C5": {"Vzz_1e21_V_per_m2": -0.71, "asymmetry": 0.33}, "C6": {"Vzz_1e21_V_per_m2": 4.36, "asymmetry": 0.62}, "C7": {"Vzz_1e21_V_per_m2": -3.77, "asymmetry": 0.25}, "C8": {"Vzz_1e21_V_per_m2": 1.3, "asymmetry": 0.69}, "C9": {"Vzz_1e21_V_per_m2": 3.47, "asymmetry": 0.16}, "C10": {"Vzz_1e21_V_per_m2": 1.26, "asymmetry": 0.6}, "C11": {"Vzz_1e21_V_per_m2": 1.57, "asymmetry": 0.44}, "H1": {"Vzz_1e21_V_per_m2": 2.82, "asymmetry": 0.08, "isotope": "2H", "quadrupole_coupling_size_MHz": 0.195, "highest_NQR_line_MHz": 0.15}, "H2": {"Vzz_1e21_V_per_m2": 2.79, "asymmetry": 0.18, "isotope": "2H", "quadrupole_coupling_size_MHz": 0.193, "highest_NQR_line_MHz": 0.153}, "H3": {"Vzz_1e21_V_per_m2": 2.75, "asymmetry": 0.14, "isotope": "2H", "quadrupole_coupling_size_MHz": 0.19, "highest_NQR_line_MHz": 0.149}, "H4": {"Vzz_1e21_V_per_m2": 2.65, "asymmetry": 0.19, "isotope": "2H", "quadrupole_coupling_size_MHz": 0.183, "highest_NQR_line_MHz": 0.146}, "H5": {"Vzz_1e21_V_per_m2": 2.75, "asymmetry": 0.03, "isotope": "2H", "quadrupole_coupling_size_MHz": 0.19, "highest_NQR_line_MHz": 0.144}, "H6": {"Vzz_1e21_V_per_m2": 2.71, "asymmetry": 0.02, "isotope": "2H", "quadrupole_coupling_size_MHz": 0.187, "highest_NQR_line_MHz": 0.142}, "H7": {"Vzz_1e21_V_per_m2": 3.0, "asymmetry": 0.17, "isotope": "2H", "quadrupole_coupling_size_MHz": 0.207, "highest_NQR_line_MHz": 0.164}, "H8": {"Vzz_1e21_V_per_m2": 2.89, "asymmetry": 0.09, "isotope": "2H", "quadrupole_coupling_size_MHz": 0.2, "highest_NQR_line_MHz": 0.154}, "H9": {"Vzz_1e21_V_per_m2": 2.74, "asymmetry": 0.05, "isotope": "2H", "quadrupole_coupling_size_MHz": 0.189, "highest_NQR_line_MHz": 0.144}, "H10": {"Vzz_1e21_V_per_m2": 2.83, "asymmetry": 0.04, "isotope": "2H", "quadrupole_coupling_size_MHz": 0.196, "highest_NQR_line_MHz": 0.149}, "H11": {"Vzz_1e21_V_per_m2": 2.71, "asymmetry": 0.04, "isotope": "2H", "quadrupole_coupling_size_MHz": 0.188, "highest_NQR_line_MHz": 0.143}, "O1": {"Vzz_1e21_V_per_m2": -12.6, "asymmetry": 0.42, "isotope": "17O", "quadrupole_coupling_size_MHz": 7.82, "highest_NQR_line_MHz": 2.27}, "O2": {"Vzz_1e21_V_per_m2": -14.4, "asymmetry": 0.21, "isotope": "17O", "quadrupole_coupling_size_MHz": 8.89, "highest_NQR_line_MHz": 2.64}, "O3": {"Vzz_1e21_V_per_m2": 13.7, "asymmetry": 0.52, "isotope": "17O", "quadrupole_coupling_size_MHz": 8.5, "highest_NQR_line_MHz": 2.43}, "O4": {"Vzz_1e21_V_per_m2": 12.9, "asymmetry": 0.34, "isotope": "17O", "quadrupole_coupling_size_MHz": 7.96, "highest_NQR_line_MHz": 2.34}, "O5": {"Vzz_1e21_V_per_m2": -12.7, "asymmetry": 0.44, "isotope": "17O", "quadrupole_coupling_size_MHz": 7.87, "highest_NQR_line_MHz": 2.28}, "O6": {"Vzz_1e21_V_per_m2": 14.4, "asymmetry": 0.57, "isotope": "17O", "quadrupole_coupling_size_MHz": 8.93, "highest_NQR_line_MHz": 2.54}, "N": {"Vzz_1e21_V_per_m2": -4.59, "asymmetry": 0.23, "Vzz_axis": "at 89° to the line to its nearest atom, an H", "isotope": "14N", "quadrupole_coupling_size_MHz": 2.27, "highest_NQR_line_MHz": 1.83}}}, "structure": {"cell": {"a": 6.467, "b": 7.377, "c": 11.648, "alpha": 78.34, "beta": 77.59, "gamma": 76.06}, "sites": [["C", "2i", 0.0043, 0.1297, 0.2605], ["C", "2i", 0.0537, 0.36, 0.7576], ["C", "2i", 0.0516, 0.8827, 0.8463], ["C", "2i", 0.082, 0.7549, 0.5463], ["C", "2i", 0.1503, 0.7778, 0.6526], ["C", "2i", 0.2548, 0.3436, 0.9], ["C", "2i", 0.2608, 0.8032, 0.8671], ["C", "2i", 0.2785, 0.2637, 0.7073], ["C", "2i", 0.362, 0.7055, 0.6747], ["C", "2i", 0.4083, 0.2418, 0.8065], ["C", "2i", 0.4183, 0.7163, 0.7803], ["H", "2i", 0.0686, 0.0463, 0.088], ["H", "2i", 0.0771, 0.5241, 0.0835], ["H", "2i", 0.1658, 0.6452, 0.4053], ["H", "2i", 0.2148, 0.0848, 0.3566], ["H", "2i", 0.2737, 0.1312, 0.6812], ["H", "2i", 0.3369, 0.3536, 0.626], ["H", "2i", 0.4561, 0.743, 0.9796], ["H", "2i", 0.4185, 0.3419, 0.2034], ["H", "2i", 0.46, 0.0945, 0.8457], ["H", "2i", 0.4827, 0.6387, 0.6074], ["H", "2i", 0.4461, 0.6995, 0.2208], ["O", "2i", 0.1045, 0.1827, 0.4741], ["O", "2i", 0.1109, 0.5983, 0.2855], ["O", "2i", 0.2068, 0.0543, 0.278], ["O", "2i", 0.2322, 0.6568, 0.4726], ["O", "2i", 0.2931, 0.3701, 0.9938], ["O", "2i", 0.3071, 0.8131, 0.9728], ["N", "2i", 0.0564, 0.402, 0.8672]], "relaxed_in": "r²SCAN+rVV10", "starting_structure": "a measured one from the Crystallography Open Database"}, "ground_state": {"method": "r²SCAN+rVV10", "program": "dft", "energy_above_hull_meV_per_atom": 160, "magnetic_order": "none"}, "notes_on_the_results": {"notes": ["By Löwdin's projections, N's p orbital along the axis of Vzz holds 1.51 electrons, and the two across it 1.26 each on average. These counts move charge from anions to cations, so they compare only between sites with like neighbours, and to about 0.03 electron. In our tests such counts followed large changes of a gradient, but not always those of about 10%.", "Where the asymmetry is near 1, Vzz's sign and axis say little.", "The remaining notes are on the crystal's structure and ground state.", "Its volume ends 6% smaller than in the measured structure from which it began. The calculation leaves out thermal and zero-point expansion."]}, "run_times": {"this_property": ["r²SCAN+rVV10 single point with electric field gradients (58 atoms, 90 k-points): 32 s on 16 vCPUs (Intel Xeon).", "r²SCAN+rVV10 single point (58 atoms, 90 k-points): 49 s on 16 vCPUs (Intel Xeon).", "Together these used 22 vCPU-minutes."]}}